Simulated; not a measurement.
{"formula": "MgCN2", "space_group": "P6_3/mmc", "property": "refractive index and optical absorption", "method": {"name": "r²SCAN by independent particles, moved to HSE06's gap, without excitons, local fields, phonons or spin–orbit coupling", "program": "dft", "known_error": "In our tests on 54 crystals with direct gaps over 1.2 eV, it missed the refractive index measured below the gap by 3% on average, while Abbe numbers were about a quarter too high, and absorption near the edge was often only half the measured."}, "notes": ["Local fields, which are strong in a molecule or a molecular ion, would lower the index most along its bonds, and can halve the birefringence.", "The remaining notes are on the crystal's structure and ground state.", "The gap in r²SCAN is typically 20 to 30% too narrow, by our tests."], "values": {"refractive_index_at_long_wavelengths": 1.86, "electronic_permittivity": 3.47, "refractive_index_at_589_nm": 1.9, "refractive_index_at_589_nm_by_polarisation": {"across c": 1.62, "along c": 2.35}, "birefringence_at_long_wavelengths": 0.683, "birefringence_at_589_nm": 0.732, "abbe_number": 39, "onset_of_direct_absorption_at_1_per_μm_eV": 5.95, "onset_above_band_gap_eV": 0.98, "onset_of_direct_absorption_at_10_per_μm_eV": 6.47, "direct_absorption_at_589_nm_per_μm": 0, "efficiency_of_an_ideal_solar_cell_0.5_μm_thick_by_direct_absorption_percent": 0.0}, "structure": {"cell": {"a": 3.263, "c": 9.421}, "sites": [["Mg", "2a", 0, 0, 0], ["C", "2c", "1/3", "2/3", 0.25], ["N", "4f", "1/3", "2/3", 0.1202]], "relaxed_in": "r²SCAN", "starting_structure": "a calculated one from the Alexandria database"}, "ground_state": {"method": "r²SCAN", "program": "dft", "energy_above_hull_meV_per_atom": 0, "magnetic_order": "none"}, "notes_on_the_results": {"notes": ["Every transition is moved up by 0.81 eV, which makes the least direct gap 5.39 eV, as in HSE06. The band gap in HSE06 is 4.97 eV, and without phonons nothing is absorbed between the two.", "The transition across r²SCAN's least direct gap, at M, is forbidden or nearly so: its Kane energy 2|p|²/m is under 0.01 eV. The first transition at that point whose mean Kane energy is 1 eV or more lies 1.70 eV higher.", "Direct absorption that is under 1 per μm, but can still matter in a thick piece, begins at the least direct gap of 5.39 eV.", "Some polarisation reaches 1 per μm at 5.77 eV, and at 6.69 eV all of them do, a spread of 0.92 eV. By axis, it is first reached at 6.69 eV across c and 5.77 eV along c.", "Up to 12 eV, the mean ε₂, smoothed, has a peak of 8.8 at 7.8 eV.", "The onsets share the error of HSE06's gap. In our tests on crystals other than halides to which it gave 4 to 6 eV, HSE06 missed 14 measured band gaps by 0.4 eV on average, nearly always too narrow, and 28 edges of absorption by as much, either way."]}, "run_times": {"this_property": ["HSE06 single point (8 atoms, 72 k-points): 6 s on 16 vCPUs (AMD EPYC).", "r²SCAN single point with independent-particle optics, 2 runs (8 atoms, 243 k-points): 3 s (1 k-point for the optics, 15 empty bands) and 21 s (22 empty bands) on 4 vCPUs (AMD EPYC).", "Together these used 3.2 vCPU-minutes."]}}